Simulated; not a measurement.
{"stack_from_the_bottom_up": "Cu(111) | Rh(111), strained to match atom for atom", "subject": "The electrical resistance and the adhesion of a clean, sharp join of two conductors, as at the floor of a via in a chip's wiring.", "series": ["Sharp joins of Cu and Rh (what changes is their faces or their orientation, and with those the strains of the match)"], "method": {"structure": "Plane-wave PAW r²SCAN in our DFT code, at 0 K, with a smooth cutoff centred on 450 eV and no spin–orbit coupling. The slab has 40 atoms and 24 Å², with vacuum beyond it and a dipole correction. Its crystals share one plane lattice, at which each bulk was relaxed along the normal. Each lead's outer planes keep that bulk's spacing, and the upper ones move as one block. The rest was relaxed with 36 k-points in the plane and 0.2 eV of Gaussian smearing, without spin.", "search": "The learned potentials PET-MAD-XS and PET-MAD proposed forms, in 360 relaxations and short anneals. Those varied each crystal's translation and twin, and the number of each lead's atoms at its face (by whole formula units), which come from or go to its bulk. 2 of 2 independent searches ended within 0.01 J/m² of PET-MAD's lowest. r²SCAN relaxed 6 forms, and the lowest that kept both leads' crystals whole is given, whose start PET-MAD had put 0.01 J/m² over its own. The faces, their terminations and orientation, and the repeat were chosen, and not searched. The interfaces were kept sharp, so mixing and reaction weren't tried.", "resistance": "Landauer transmission at zero bias between two semi-infinite perfect crystals, from plane-wave PAW DFT in our DFT code, in r²SCAN, PBEsol and LAK (the meta-GGA of Lebeda, Aschebrock and Kümmel), all on one structure. The junction's potential comes from a slab of 80 atoms, with about 15 Å or more of each crystal, k-points that span 38 Å or more, a Gaussian smearing of 0.1 eV and no search for lower electronic states. Each crystal's potential comes from a bulk run of its own. The plane waves fade out smoothly around 450 eV in r²SCAN, 360 eV in PBEsol and 570 eV in LAK. The conductance per area, G, is averaged over the electrons' energies at 300 K, with the atoms at rest, and is summed over 202 inequivalent k-points in r²SCAN, on a fixed mesh of 20×20. With G₁ and G₂ the perfect crystals' ballistic conductances, the specific resistance is 1/G − (1/G₁ + 1/G₂)/2, a formula that takes the arriving electrons' directions to be randomised. 1 fΩ m² is 10⁻¹⁵ Ω m².", "adhesion": "The work of adhesion parts two materials. A bare lead is left with a perfect, pure face, for which any atoms come from or go to its bulk. Each half keeps the stack's plane lattice, and was shaken and relaxed by r²SCAN, with no search for reconstructions. The energies are single points with 74 k-points and 0.15 eV of smearing, extrapolated to none, each with a search for lower electronic states, which tries other magnetic orders in r²SCAN only. PBEsol and RPBE use r²SCAN's structures, scaled evenly to their own mean volume of the two leads."}, "checks_and_errors": {"resistance": "This method missed its lab check. On sharp joins of 27 pairs of elemental metals, the main method differed from the resistances measured in cold, mostly sputtered multilayers by a factor of 1.8 on average, with 16 too high, and several off by over threefold. A magnet counted by a quarter of the sum of its two spins' resistances. Without the 4 pairs that mix most in those samples the mean factor was 1.6. Where two pairs' measurements differ by over 75%, it ordered them rightly 83% of the time. Through a layer of h-BN it was many orders of magnitude under the one measurement, whose transferred sheet may not have been in clean contact. We found no usable measurement for a conducting liner, a residue or a compound's join. As a second code, SIESTA with TBtrans repeated 88 of our smaller junctions in PBEsol, on the same structures and by the same formula. Of those, 53 had a liner or residue, and 81 were drawn at random. It gave no result on 2 more. It hadn't finished 2 more. Our DFT code's whole resistance differed from SIESTA's by a median 1.9%, and by at most 17%.", "adhesion": "Works of adhesion missed our lab check, on 12 similar pairs, nearly all with Cu. Clean cells at 0 K differed from the measurements, most of which were made hot, by 99% of their size on average (10 too high).", "our_tests_of_these_stacks": "In 12 stacks, longer leads with refined k-points moved the resistance by under 4%, but by 9% through graphene. In eight, denser k-points moved the work by under 1%. Relaxing 4 Å more of each lead moved the work by up to 3%, and the resistance by up to 4% in six joins and by 5, 9 and 21% through three crystalline films. In 12 joins drawn at random, a search of twice the effort from another seed found a form over 0.01 J/m² lower once, by 0.02 J/m². Another orientation can change both values far more.", "limits": "A real join is often rough, mixed or contaminated. A small repeat has no widely spaced misfit dislocations, and fixes the crystals' orientation and strain."}, "layers_in_r²SCAN": {"lower Cu": {"crystal": "fcc", "surface_cells": 4, "principal_strains_in_the_plane_percent": [3.1, 3.1], "strain_along_the_normal_percent": -2.3}, "upper Rh": {"crystal": "fcc", "surface_cells": 4, "principal_strains_in_the_plane_percent": [-3.0, -3.0], "strain_along_the_normal_percent": 1.7, "least_angle_between_its_closest_rows_and_those_of_the_crystal_below_deg": 0}, "atoms_added_to_the_lower_and_the_upper_lead's_perfect_face": [0, 0]}, "resistance": {"by_method": {"r²SCAN": {"specific_resistance_fOhm_m2": 0.38, "conductance_per_fOhm_m2": 0.9545, "perfect_crystal's_ballistic_conductance_per_fOhm_m2": {"lower Cu": 1.11, "upper Rh": 2.3}, "percent_of_channels_reflected": {"lower Cu": 14.0, "upper Rh": 58.5}, "percent_that_must_reflect_for_want_of_a_channel_at_the_same_wavevector_of_this_cell": {"lower Cu": 0.0, "upper Rh": 52.0}, "change_in_the_resistance_on_every_other_k_point_percent": -3.0}, "PBEsol": {"specific_resistance_fOhm_m2": 0.387, "conductance_per_fOhm_m2": 0.9464, "perfect_crystal's_ballistic_conductance_per_fOhm_m2": {"lower Cu": 1.11, "upper Rh": 2.29}, "percent_of_channels_reflected": {"lower Cu": 14.5, "upper Rh": 58.7}, "percent_that_must_reflect_for_want_of_a_channel_at_the_same_wavevector_of_this_cell": {"lower Cu": 0.0, "upper Rh": 52.0}, "change_in_the_resistance_on_every_other_k_point_percent": -1.0}, "LAK": {"specific_resistance_fOhm_m2": 0.385, "conductance_per_fOhm_m2": 0.9503, "perfect_crystal's_ballistic_conductance_per_fOhm_m2": {"lower Cu": 1.11, "upper Rh": 2.3}, "percent_of_channels_reflected": {"lower Cu": 14.3, "upper Rh": 58.8}, "percent_that_must_reflect_for_want_of_a_channel_at_the_same_wavevector_of_this_cell": {"lower Cu": 0.0, "upper Rh": 52.0}, "change_in_the_resistance_on_every_other_k_point_percent": -4.1}}, "range_across_methods_as_percent_of_their_mean": 1.9, "what_it_adds_to_a_via_of_10_by_10_nm_in_r²SCAN_ohm": 3.8, "specific_resistance_if_the_join_scattered_every_electron_at_random_from_r²SCAN's_leads_fOhm_m2": 0.668}, "adhesion": {"lower Cu | upper Rh": {"work_of_adhesion_J_m2": {"r²SCAN": 3.68, "PBEsol": 3.91, "RPBE": 2.81}, "work_functions_of_the_parted_faces_in_r²SCAN_eV": {"lower half": 4.7, "upper half": 5.23}}}, "other_low_forms": [{"r²SCAN_energy_over_the_given_form_J_m2": 0.024, "r²SCAN_specific_resistance_fOhm_m2": 0.358}], "bonds_and_charges_in_r²SCAN": {"lower Cu | upper Rh": {"spacing_of_the_two_first_layers_A": 2.15, "their_ranges_of_heights_A": [0.0, 0.0], "pairs_of_the_two_materials": {"Cu-Rh": {"shortest_A": 2.63, "within_3.29_A": {"per_nm2": 50.9, "mean_A": 2.63}}}, "atoms_at_the_interface": {"lower Cu": {"Cu": {"atoms": 4, "mean_bader_charge_e": 0.08}}, "upper Rh": {"Rh": {"atoms": 4, "mean_bader_charge_e": -0.1}}}}, "the leads' deeper relaxed planes": {"lower Cu": {"Cu": {"atoms": 8, "mean_bader_charge_e": 0.0}}, "upper Rh": {"Rh": {"atoms": 8, "mean_bader_charge_e": 0.01}}}, "net_bader_charge_e_per_nm2": {"lower Cu": 1.5, "upper Rh": -1.5}}, "notes": ["r²SCAN found moments of up to 0.2 μB in the upper half, counting the slab's far faces. The other methods' single points lost them, so those moments may be an artefact of r²SCAN."], "structure": {"about": "The relaxed slab. Its first 8 atoms and its next 8 are perfect crystal, which the lower and the upper lead continue.", "cell_A": [[5.2158, 0.0, 0.0], [-2.6079, 4.517, 0.0], [0.0, 0.0, 33.0]], "atoms_A": [["Cu", 0.0, 3.011, 8.517], ["Cu", 1.304, 0.753, 8.517], ["Cu", 2.608, 3.011, 8.517], ["Cu", 3.912, 0.753, 8.517], ["Cu", -1.304, 3.764, 6.5], ["Cu", 0.0, 1.506, 6.5], ["Cu", 1.304, 3.764, 6.5], ["Cu", 2.608, 1.506, 6.5], ["Rh", 0.0, -0.004, 23.393], ["Rh", 2.608, -0.004, 23.393], ["Rh", 1.304, 2.254, 23.393], ["Rh", -1.304, 2.254, 23.393], ["Rh", 1.304, 3.76, 25.625], ["Rh", -1.304, 3.76, 25.625], ["Rh", 0.0, 1.501, 25.625], ["Rh", 2.608, 1.501, 25.625], ["Cu", 3.912, 0.745, 14.563], ["Cu", 2.608, 3.003, 14.563], ["Cu", 1.304, 0.745, 14.563], ["Cu", 0.0, 3.003, 14.563], ["Cu", 2.608, 1.496, 12.551], ["Cu", 1.304, 3.755, 12.551], ["Cu", 0.0, 1.496, 12.551], ["Cu", -1.304, 3.755, 12.551], ["Cu", 1.304, 2.251, 10.531], ["Cu", 0.0, 4.509, 10.531], ["Cu", -1.304, 2.251, 10.531], ["Cu", -2.608, 4.509, 10.531], ["Rh", -1.304, 2.252, 16.716], ["Rh", 1.304, 2.252, 16.716], ["Rh", 0.0, 4.51, 16.716], ["Rh", -2.608, 4.51, 16.716], ["Rh", 2.608, 1.502, 18.94], ["Rh", 0.0, 1.502, 18.94], ["Rh", -1.304, 3.761, 18.94], ["Rh", 1.304, 3.761, 18.94], ["Rh", 1.304, 0.75, 21.177], ["Rh", 3.912, 0.75, 21.177], ["Rh", 2.608, 3.008, 21.177], ["Rh", 0.0, 3.008, 21.177]]}, "run_times": ["r²SCAN relaxation of a bulk crystal, in our DFT code, 2 runs (1 atoms): 4 to 5 s each on 8 vCPUs (AMD EPYC).", "r²SCAN relaxation of the bulk crystals on their common plane lattice, in our DFT code (1 atoms): 17 s on 8 vCPUs (AMD EPYC).", "search for the stack's forms with the learned potentials PET-MAD-XS and PET-MAD, 2 runs (40 atoms): 114 to 143 s each on 16 vCPUs (AMD EPYC, Intel Xeon).", "r²SCAN relaxation of the stack, in our DFT code, 6 runs (40 atoms): 181 to 211 s each on 8 vCPUs (AMD EPYC).", "r²SCAN single point, in our DFT code, 2 runs (40 atoms): 42 to 52 s each on one H200.", "r²SCAN relaxation of one of the parted halves, in our DFT code, 2 runs (20 atoms): 32 to 36 s each on 8 vCPUs (AMD EPYC).", "r²SCAN single point, in our DFT code, 2 runs (20 atoms): 248 to 586 s each on 8 vCPUs (AMD EPYC).", "PBEsol relaxation of a bulk crystal, in our DFT code, 2 runs (1 atoms): 5 to 9 s each on 8 vCPUs (AMD EPYC).", "PBEsol single point, in our DFT code, 2 runs (20 atoms): 69 to 83 s each on 8 vCPUs (AMD EPYC).", "RPBE relaxation of a bulk crystal, in our DFT code, 2 runs (1 atoms): 5 to 6 s each on 8 vCPUs (AMD EPYC).", "RPBE single point, in our DFT code, 2 runs (20 atoms): 92 to 137 s each on 8 vCPUs (AMD EPYC).", "PBEsol single point, in our DFT code (40 atoms): 16 s on one H200.", "RPBE single point, in our DFT code (40 atoms): 22 s on one H200.", "r²SCAN transmission in our DFT code, 2 runs (80 atoms): 43 to 45 s each on one H200.", "PBEsol transmission in our DFT code (80 atoms): 36 s on one H200.", "LAK transmission in our DFT code (80 atoms): 52 s on one H200."]}